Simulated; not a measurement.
{"formula": "CoIn2SnO6", "space_group": "R3", "property": "a calculation that gave no result", "of": {"calculation": "a slab", "settings": {"faces": 3, "most_electrons": 3000, "hybrid_electrons": 1200, "states": true, "thickness": 12, "hybrid": true}, "face": "(0 0 0 1)"}, "method": {"name": "a slab, for the crystal as relaxed in r²SCAN", "program": "dft"}, "notes": ["The remaining notes are on the crystal's structure and ground state.", "r²SCAN can choose the wrong magnetic order, or give one to a crystal that really has none.", "r²SCAN puts the magnetic metals Cr, Fe and Co too low in energy beside many of their compounds, so this crystal's energy above the hull may be too high."], "caution": "The crystal's structure or ground state is in some doubt; see the notes after the results.", "structure": {"cell": {"a": 5.398, "c": 14.278}, "sites": [["Co", "3a", 0, 0, 0], ["In", "3a", 0, 0, 0.2166], ["In", "3a", 0, 0, 0.7178], ["Sn", "3a", 0, 0, 0.5062], ["O", "9b", 0.0139, 0.7125, 0.6052], ["O", "9b", 0.0209, 0.3125, 0.1068]], "relaxed_in": "r²SCAN", "starting_structure": "a calculated one from the Alexandria database"}, "ground_state": {"method": "r²SCAN", "program": "dft", "energy_above_hull_meV_per_atom": 57, "magnetic_order": "antiferromagnetic"}, "notes_on_the_results": {"notes": ["The slab of (0 0 0 1) gave no values. A run needed more time or memory than it was given.", "The remaining notes are on the crystal's structure and ground state.", "Without a U, the gap in r²SCAN of a compound with moments on an open d shell can be several times too narrow."]}, "run_times": {"this_calculation": ["The learned potential PET-OMat, first guess at the structure, which DFT may not use (20 atoms): 11 s on 4 vCPUs (AMD EPYC).", "The learned potential PET-OMat, screening and relaxations of candidate slabs, 6 runs: from 10 s (at most 96 atoms) to 7.3 min (at most 200 atoms, 6 faces) on 16 vCPUs (AMD EPYC), summing to 19 min.", "r²SCAN single point, with its SCF unconverged, 4 runs (spin-polarised, cell with vacuum): from 39 min (60 atoms, 24 k-points) to 1.9 h (60 atoms, 77 k-points) on 16 vCPUs, summing to 5.1 h.", "r²SCAN single point, with its SCF unconverged, 2 runs (180 atoms, 9 k-points, spin-polarised, cell with vacuum): 1.9 to 3.6 h each on 32 vCPUs (Intel Xeon).", "r²SCAN single point, out of memory, 2 runs (spin-polarised, cell with vacuum): 2 s (100 atoms, 18 k-points) and 2 s (180 atoms, 9 k-points) on 32 vCPUs.", "r²SCAN single point, 7 runs (spin-polarised): from 1.8 min (20 atoms, 150 k-points) to 3.2 h (60 atoms, 110 k-points, cell with vacuum) on 16 vCPUs, summing to 4.8 h.", "r²SCAN single point, 2 runs (60 atoms, spin-polarised, cell with vacuum): 46 min (24 k-points) and 1.7 h (77 k-points) on 32 vCPUs (AMD EPYC).", "r²SCAN relaxation in a fixed cell (40 atoms, 20 k-points, spin-polarised, cell with vacuum, 6 steps): 9.2 min on 16 vCPUs (AMD EPYC).", "r²SCAN relaxation in a fixed cell (40 atoms, 49 k-points, spin-polarised, cell with vacuum, 6 steps): 50 min on 32 vCPUs (AMD EPYC).", "r²SCAN relaxation in a fixed cell, with its SCF unconverged (40 atoms, 49 k-points, spin-polarised, cell with vacuum): 18 min on 16 vCPUs (AMD EPYC).", "r²SCAN single point with band energies, 2 runs (20 atoms, bands at 1 k-point, spin-polarised): 32 s (36 k-points) and 1.7 min (80 k-points) on 16 vCPUs.", "HSE06 single point with band energies (20 atoms, 36 k-points, bands at 2 k-points, spin-polarised): 15 min on 16 vCPUs (Intel Xeon).", "Together these used 459 vCPU-hours."]}}